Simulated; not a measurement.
{"formula": "Pb2YSbO6", "space_group": "C2/m", "property": "band gap", "method": {"name": "HSE06, without phonons or spin–orbit coupling, but for the values that name the coupling", "program": "dft", "known_error": "In our tests on 56 compounds of Tl, Pb or Bi, HSE06 without spin–orbit coupling missed the measured gap by 0.5 eV on average, and was usually too wide."}, "notes": ["The change that spin–orbit coupling makes to the gap is from HSE06 made self-consistent with it.", "In our tests on 16 gaps under 4 eV, HSE06 with the coupling was 0.2 eV narrower than measured on average, and it can be 1 eV narrower in an ionic crystal.", "Coordinates of k are in the reciprocal axes of the conventional cell.", "The remaining notes are on the crystal's structure and ground state.", "A real form can lie above another if it is made at high pressure or temperature. DFT can also misrank two forms, as r²SCAN puts rutile above anatase, and hcp Co above bcc."], "structure": {"cell": {"a": 10.034, "b": 5.853, "c": 5.955, "beta": 124.88}, "sites": [["Pb", "4i", 0.2452, 0, 0.7221], ["Y", "2a", 0, 0, 0], ["Sb", "2d", 0, 0.5, 0.5], ["O", "4i", 0.267, 0, 0.1945], ["O", "8j", 0.0478, 0.2604, 0.3161]], "relaxed_in": "r²SCAN", "starting_structure": "a calculated one from the Materials Project"}, "values": {"band_gap_eV": 3.36, "gap_type": "indirect", "valence_top_at": "zone-boundary point k = (0.5, 0.5, −0.5)", "conduction_bottom_at": "zone-boundary point k = (1, 0, 0)", "least_direct_gap_eV": 3.5, "least_direct_gap_at": "zone-boundary point k = (1, 0, 0)", "band_gap_with_spin_orbit_eV": 3.05, "least_direct_gap_with_spin_orbit_eV": 3.19}, "ground_state": {"method": "r²SCAN", "program": "dft", "energy_above_hull_meV_per_atom": 21, "band_gap_eV": 2.74, "band_gap_with_spin_orbit_eV": 2.42, "magnetic_order": "none"}, "notes_on_the_results": {"notes": ["The remaining notes are on the crystal's structure and ground state.", "Another structure of this formula, a measured one (COD 4338415) in space group C2/c, lies 9 meV per atom below the crystal."]}, "run_times": {"this_property": ["HSE06 single point with band energies, 2 runs (10 atoms): 9 s (3×3×3 k-mesh, bands at 2 k-points) and 15 s (4×4×4 k-mesh, bands at 1 k-point) on 16 vCPUs (AMD EPYC).", "HSE06+SOC single point with band energies (10 atoms, 3×3×3 k-mesh, bands at 2 k-points): 67 s on 16 vCPUs (AMD EPYC).", "Together these used 24 vCPU-minutes."]}}